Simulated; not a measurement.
{"formula": "PdCrO4", "space_group": "Cmmm", "property": "dielectric response", "method": {"name": "r²SCAN+U (U = 1 eV on Cr) finite displacements for the vibrations and the Born charges, by forces and Berry phases, and HSE06 perturbation theory for the electronic permittivity, at 0 K, in its magnetic order", "program": "dft", "known_error": "In our tests of this method on magnetic insulators in which HSE06 gave a value, most of them with a U, the electronic permittivity was typically 5% from the measured one (12 crystals, whose mean errors reached 10%), and the static one typically 7% (15, many measured at room temperature, whose mean errors reached 21%)."}, "notes": ["Perturbation theory here doesn't take r²SCAN with spin, so the electronic permittivity is HSE06's, on the same structure.", "The indices and the reflectance, at normal incidence, hold well below the gap and above the vibrations, and the polarisability is by Clausius and Mossotti's relation. A single permittivity is a mean over directions, and the single index and the reflectance follow from the mean electronic permittivity. The principal indices are listed lowest first, and the birefringence is their spread.", "Tensors have x along a and y in the plane of a and b, and a Born tensor is that of the atom at its site's listed position, with a row for each direction of the field. An element's sites are numbered in the structure's order.", "The listed frequencies are harmonic, at Γ and transverse, with each degenerate set given once. Stability away from Γ wasn't calculated.", "The remaining notes are on the crystal's structure and ground state.", "r²SCAN can choose the wrong magnetic order, or give one to a crystal that really has none."], "caution": "Some of these results are doubtful; see the notes after them.", "values": {"static_permittivity": 19.8, "electronic_permittivity": 9.93, "ionic_permittivity": 9.89, "refractive_index": 3.15, "principal_refractive_indices": [3.035, 3.115, 3.299], "birefringence": 0.265, "reflectance_below_the_gap": 0.269, "electronic_polarisability_Å3_per_formula_unit": 10.7, "static_permittivity_tensor": [[13.9, 0, 0], [0, 29.6, 0], [0, 0, 16.0]], "electronic_permittivity_tensor": [[9.21, 0, 0], [0, 10.9, 0], [0, 0, 9.7]], "born_charges_e": [{"site": "Pd", "mean": 3.38, "tensor": [[4.41, 0, 0], [0, 2.07, 0], [0, 0, 3.65]]}, {"site": "Cr", "mean": 5.82, "tensor": [[3.45, 0, 0], [0, 8.78, 0], [0, 0, 5.23]]}, {"site": "O1", "mean": -2.51, "tensor": [[-3.54, 0, 0], [0, -1.28, 0], [0, 0, -2.72]]}, {"site": "O2", "mean": -2.09, "tensor": [[-0.39, 0, 0], [0, -4.14, 0], [0, 0, -1.73]]}], "infrared_active_frequencies_cm-1": [204, 319, 327, 329, 368, 540, 611, 671, 687], "permittivity_that_each_adds": [0.47, 4.55, 0.55, 0.04, 0.09, 1.41, 1.42, 0.23, 1.14], "other_optical_frequencies_cm-1": [120, 316, 384, 577, 684, 736], "highest_polar_longitudinal_frequency_cm-1": 819}, "structure": {"cell": {"a": 6.341, "b": 6.268, "c": 3.009}, "sites": [["Pd", "2a", 0, 0, 0], ["Cr", "2c", 0.5, 0, 0.5], ["O", "4g", 0.3127, 0, 0], ["O", "4j", 0, 0.2046, 0.5]], "relaxed_in": "r²SCAN", "starting_structure": "a calculated one, made by putting other elements into a structure from the Materials Project or the Crystallography Open Database and relaxing it with the learned potential PET-OMat"}, "ground_state": {"method": "r²SCAN", "program": "dft", "energy_above_hull_meV_per_atom": 37, "magnetic_order": "antiferromagnetic"}, "notes_on_the_results": {"notes": ["In r²SCAN the gap is under 0.3 eV, so the crystal was relaxed again in r²SCAN+U, with a U of 1 eV on Cr. These results are for that crystal, and the structure that is given is the one from which it began. The new cell is 0.2% larger, and its gap on the k-mesh is 0.36 eV.", "Of the 9.89 that the ions add to the mean permittivity, 4.55 comes from the vibration at 319 cm⁻¹ (kinetic energy 76% Cr and 16% Pd), 1.42 from that at 611 cm⁻¹ (81% O and 14% Cr) and 1.41 from that at 540 cm⁻¹ (80% O and 14% Cr). The lowest vibration that adds 0.1 or more is at 204 cm⁻¹ (62% Cr and 34% Pd), and adds 0.47. The polar vibrations' mean frequency, weighted by what each adds and taken over inverse squares, is 367 cm⁻¹.", "The lowest optical vibration's kinetic energy is 100% O, and the highest one's 100% O.", "Where the gap without exact exchange is narrow or closed, as it is here, HSE06's electronic permittivity can be far off.", "The structure's symmetry forbids piezoelectricity.", "A comparison in PBEsol, with a U of 2.8 eV on Cr, on the crystal relaxed again, gave no result. In PBEsol+U the crystal has no gap, so it screens a steady field completely. That relaxation, and any run in PBEsol with phonons or Berry phases, count in this record's times, but not in its values.", "The remaining notes are on the crystal's structure and ground state.", "Another structure of this formula, one built by analogy with a form of NiCrO₄, in space group Cmcm, lies 15 meV per atom below the crystal.", "Without a U, the gap in r²SCAN of a compound with moments on an open d shell can be several times too narrow."]}, "run_times": {"this_property": ["r²SCAN+U single point, 12 runs (12 atoms, spin-polarised): from 10 s (36 k-points, light settings) to 34 s (288 k-points) on 4 vCPUs (Intel Xeon), summing to 3.7 min.", "r²SCAN+U search for the lowest filling of the orbitals, 2 runs (12 atoms, 32 k-points, spin-polarised, light settings): 12 to 26 s each on 4 vCPUs (Intel Xeon).", "r²SCAN+U relaxation (12 atoms, 150 k-points, spin-polarised, 5 steps): 10 s on 16 vCPUs (Intel Xeon).", "r²SCAN+U single point with band energies, 2 runs (12 atoms, 300 k-points, spin-polarised): 14 s (bands at 15 k-points) and 17 s (bands at 154 k-points) on 16 vCPUs (Intel Xeon).", "r²SCAN+U finite-difference Γ-point phonons with their ground state (12 atoms, 300 k-points, spin-polarised): 5.7 min on 16 vCPUs (Intel Xeon).", "r²SCAN+U single point with Berry-phase polarisation, 11 runs (12 atoms, 486 k-points, spin-polarised): 10 to 75 s each on 16 vCPUs (Intel Xeon), summing to 7.1 min.", "HSE06 single point (12 atoms, 72 k-points, spin-polarised): 19 min on 16 vCPUs (Intel Xeon).", "HSE06 DFPT permittivity and Born charges with their ground state (12 atoms, 72 k-points, further k-points of its own for the field's response, spin-polarised): 10 min on 32 vCPUs (Intel Xeon).", "PBEsol+U single point, 11 runs (12 atoms, spin-polarised): from 7 s (45 k-points, light settings) to 29 s (360 k-points) on 4 vCPUs (Intel Xeon), summing to 2.4 min.", "PBEsol+U single point (12 atoms, 720 k-points, spin-polarised): 15 s on 16 vCPUs (Intel Xeon).", "PBEsol+U search for the lowest filling of the orbitals, 2 runs (12 atoms, 32 k-points, spin-polarised, light settings): 8 to 47 s each on 4 vCPUs (Intel Xeon).", "PBEsol+U relaxation (12 atoms, 300 k-points, spin-polarised, 6 steps): 15 s on 16 vCPUs (Intel Xeon).", "PBEsol+U single point with band energies, 3 runs (12 atoms, 720 k-points, spin-polarised): from 11 s (bands at 11 k-points) to 53 s (bands at 958 k-points) on 16 vCPUs (Intel Xeon), summing to 83 s.", "Together these used 15 vCPU-hours."]}}